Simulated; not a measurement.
{"formula": "Mo3PtB3", "space_group": "Cmcm", "property": "orbital make-up of the electronic states", "method": {"name": "r²SCAN, with Löwdin's projections of the states", "program": "our DFT code", "known_error": "In our tests on 61 crystals, our DFT code and VASP agreed within 0.05 eV on a centre and 1 point on a share nine times in ten, but another choice of orbitals often changes a share by 10 to 60% of itself, and typically moves a centre by 0.1 eV, or by 0.3 for an early metal's d and 0.7 for a metal's p."}, "notes": ["Our DFT code projects the states on free atoms' orbitals, made orthogonal by Löwdin's method, and our own script averages over energy, so counts and shares are approximate.", "A shell's centre is the mean energy of the middle 80% of its filled states, over all its element's atoms, and its marks are the means around their 10% and 90% points. Its count includes its share of the bonds, so a formally empty shell has one too.", "Energies are from the Fermi level, and states are counted down to −12 eV, or −17 for Mo 4d and B 2p. A shell may have gaps between its marks, so its centre is a mean and needn't be a level. Weight in a distant band can pull a mark far out, and the centre too.", "Densities of states are of both spins, and are converged to about 5%, except beside narrow peaks and in dips. Those at the Fermi level are averaged over about 0.1 eV, so beside a steep edge they take in its tail.", "The rest of the states lies in shells that aren't named, such as most elements' outer s, or in no orbital, as between the atoms. Most metals' empty p shells aren't projected on, so their neighbours' counts and shares take in part of that weight.", "These states are calculated without spin–orbit coupling, which would split Pt 5d."], "structure": {"cell": {"a": 3.209, "b": 8.684, "c": 11.197}, "sites": [["Mo", "4c", 0, 0.0024, 0.25], ["Mo", "8f", 0, 0.2824, 0.6178], ["Pt", "4a", 0, 0, 0], ["B", "4c", 0, 0.2961, 0.25], ["B", "8f", 0, 0.4061, 0.1135]], "relaxed_in": "r²SCAN", "starting_structure": "a calculated one from the Open Quantum Materials Database"}, "values": {"filled_shells": {"Mo 4d": {"electrons_per_atom": 5.1, "centre_eV": -3.46, "lower_mark_eV": -7.5, "upper_mark_eV": -0.8}, "Pt 5d": {"electrons_per_atom": 8.7, "centre_eV": -5.14, "lower_mark_eV": -7.6, "upper_mark_eV": -1.9}, "B 2p": {"electrons_per_atom": 2.5, "centre_eV": -5.34, "lower_mark_eV": -9.1, "upper_mark_eV": -2.2}}, "states_at_the_fermi_level_per_eV_per_atom": 0.36, "mean_states_per_eV_per_atom_in_ranges_from_the_fermi_level": {"−1.5 to 0 eV": 0.39, "−0.3 to 0 eV": 0.33, "0 to 0.3 eV": 0.38, "0 to 1.5 eV": 0.57}, "shares_at_the_fermi_level_percent": {"Mo 4d": 78, "B 2p": 9, "Pt 5d": 9, "the rest": 4}, "states_at_the_fermi_level_per_eV_per_atom_of_its_element": {"Mo 4d": 0.66, "Pt 5d": 0.23, "B 2p": 0.077}}, "ground_state": {"method": "r²SCAN", "program": "our DFT code", "energy_above_hull_meV_per_atom": 66, "magnetic_order": "none"}, "notes_on_the_results": {"notes": ["Within 1.5 eV of the Fermi level the density of states, per eV and atom and averaged over about 0.1 eV, is highest (0.88) at +1.35 eV. Within 1.5 eV of the Fermi level it is lowest (0.32) at −1.05 eV."]}, "run_times": {"this_property": ["Our DFT code, r²SCAN single point with density of states (14 atoms, 576 k-points, 2,904-point k-mesh for the density of states): 45 s on 16 vCPUs (AMD EPYC)."]}}